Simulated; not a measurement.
{"formula": "MgHfCl6", "space_group": "P-31c", "property": "Bader charges", "method": {"name": "r²SCAN+rVV10, with Bader's analysis of the density", "program": "our DFT code", "known_error": "In our tests on over 100 crystals, our DFT code's and VASP's mean charges of an element differed by 0.01 e in the median, and by about 0.3 e at most, in perchlorates, where our DFT code's match a calculation with all the electrons."}, "notes": ["A Bader charge is not an oxidation state: in a salt it's usually smaller, and in an alloy it also counts how the atoms share the space.", "Our own script averages the atoms' charges, and gives any maximum of the density on a bond between two like atoms of a non-metal or metalloid to those atoms.", "The values leave out spin–orbit coupling.", "The remaining notes are on the crystal's structure and ground state.", "The gap of a halide in r²SCAN+rVV10 is typically 25 to 35% too narrow, by our tests."], "values": {"mean_charges_e": {"Mg": 1.74, "Hf": 2.5, "Cl": -0.71}, "mean_basin_volumes_Å3": {"Mg": 5.4, "Hf": 11.4, "Cl": 30.6}}, "structure": {"cell": {"a": 6.299, "c": 11.703}, "sites": [["Mg", "2a", 0, 0, 0.25], ["Hf", "2c", "1/3", "2/3", 0.25], ["Cl", "12i", 0.0238, 0.3383, 0.1298]], "relaxed_in": "r²SCAN+rVV10", "starting_structure": "a calculated one, made by putting other elements into a structure from the Materials Project or the Crystallography Open Database and relaxing it with the learned potential PET-OMat"}, "ground_state": {"method": "r²SCAN+rVV10", "program": "our DFT code", "energy_above_hull_meV_per_atom": 0, "magnetic_order": "none"}, "run_times": {"this_property": ["Our DFT code, r²SCAN+rVV10 single point with Bader charges (16 atoms, 144 k-points): 14 s on 16 vCPUs (Intel Xeon)."]}}